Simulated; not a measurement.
{"material": "amorphous Si₆₉Mg₃₁ oxide", "family": "silicate glasses and oxynitrides", "design": {"base": "Si", "second": "Mg", "second_percent": 31, "third": null, "third_percent": 0, "fourth": null, "fourth_percent": 0, "nitrogen": 0}, "nominal_atomic_percent": {"Mg": 11.52, "O": 62.83, "Si": 25.65}, "method": "One cell of this glass, which learned potentials quenched from the melt and DFT then relaxed. One cell's values scatter about the glass's. Springs kept the hot anions from pairing. So fast a quench leaves more disorder than a real glass has, and the composition may really crystallise or unmix. VASP then calculated the cells in r²SCAN+rVV10 at one k-point, without spin. A cell counts as relaxed if no force is over 0.15 eV/Å. A learned potential proposes how the ions follow a strain or a field, and directions in which it slides are pinned. That can leave one cell's modulus a fifth too high. The moduli are Voigt's averages, an upper bound. Neighbours are counted within 1.32 times the cation's usual distance to its three nearest anions, and their means are over the cations. The mean bond length averages each kind of bond's median. The formation energy is from the elements' crystals and molecules, whose runs had their own cutoff and k-meshes, with no correction. The electrons' responses are plain r²SCAN's. The spectrum is of independent electrons on a finer mesh, with the empty bands raised by HSE06's shift. Tauc's line is fitted where α is 30,000 to 200,000 per cm, and no gap is given where it ends well below the cells' lowest transitions. The index is at 633 nm, from ε∞ in a finite field, with that spectrum's dispersion.", "check_against_measurements": {"summary": "Against measurements on dense films and bulk glasses of oxides and oxynitrides, this method's mean error, and its root-mean-square error in a change, were: density 1% low and 5% (45 cases); Young's modulus 18% low and 21% (29 cases); index 1% high and 3% (34 cases); dielectric constant κ 3% low and 37% (76 cases); Tauc gap 13% low and 23% (31 cases, and 1 with no value). Over amorphous materials of all sorts, they were 1% high and 2% for 50 bond lengths, and 1% high and 13% for 53 coordination numbers. No formation energy or thermal conductivity was compared.", "properties": {"density": {"bar": "met", "least_change_taken_as_resolved": "12%"}, "Young's modulus": {"bar": "missed, with an error in a change of 21% (23% among films), against a bar of 11% and 64% for predicting no change", "least_change_taken_as_resolved": "26%"}, "refractive index": {"bar": "missed, with an error in a change of 4.1% among films, against a bar of 3.5% and 19% for predicting no change", "least_change_taken_as_resolved": "7%"}, "dielectric constant κ": {"bar": "missed, with an error in a change of 37% (45% among films), against a bar of 15% and 90% for predicting no change", "least_change_taken_as_resolved": "57%"}, "Tauc gap": {"bar": "missed, with an error in a change of 23%, against a bar of 9% and 39% for predicting no change", "least_change_taken_as_resolved": "26%"}, "mean bond length": {"bar": "missed, with an error in a change of 2.7% among films, against a bar of 2% and 22% for predicting no change", "least_change_taken_as_resolved": "4%"}, "mean coordination number": {"bar": "missed, with an error in a change of 13% (15% among films), against a bar of 10% and 69% for predicting no change", "least_change_taken_as_resolved": "17%"}}}, "atoms_in_the_cell": {"Mg": 11, "O": 63, "Si": 26}, "density_g_per_cm3": 2.668, "youngs_modulus_gpa": 79.522, "mean_coordination": 4.216, "mean_bond_length_angstrom": 1.76, "formation_energy_ev_per_atom": -2.934, "static_dielectric_constant": 5.942, "refractive_index": 1.566, "tauc_gap_ev": 6.189, "bulk_modulus_gpa": 52.233, "shear_modulus_gpa": 31.904, "electronic_dielectric_constant": 2.422, "hse06_gap_between_levels_at_gamma_ev": 5.81, "failures": [], "structure_from_the_learned_potential": {"cubic_cell_side_angstrom": 10.804, "positions_angstrom": {"Mg": [[9.516, 2.87, 5.558], [4.921, 1.959, 10.392], [4.044, 7.24, 1.826], [5.099, 5.749, 5.956], [8.952, 4.052, 1.992], [1.548, 2.818, 6.165], [4.462, 2.634, 7.204], [7.542, 10.801, 9.771], [6.649, 8.437, 6.512], [1.314, 5.08, 0.622], [2.809, 2.097, 1.722]], "O": [[6.842, 6.756, 5.42], [10.696, 2.143, 7.068], [9.727, 7.314, 6.653], [0.018, 4.765, 2.219], [8.344, 1.286, 5.752], [0.739, 7.521, 4.632], [6.159, 3.032, 2.701], [4.875, 7.574, 6.656], [8.055, 3.608, 8.376], [0.807, 9.149, 10.769], [10.73, 10.485, 8.465], [4.378, 9.042, 1.71], [8.439, 10.639, 3.276], [9.18, 1.506, 9.252], [0.929, 5.717, 7.09], [9.358, 8.466, 9.605], [2.024, 5.33, 3.598], [7.522, 5.025, 3.421], [5.431, 5.542, 1.906], [5.607, 10.163, 10.446], [8.668, 3.593, 0.183], [0.337, 3.938, 5.022], [8.256, 4.675, 6.014], [10.429, 0.836, 4.59], [1.762, 4.497, 9.22], [1.231, 2.552, 3.105], [4.932, 4.794, 4.345], [3.677, 0.697, 0.643], [2.946, 4.11, 6.855], [2.547, 8.579, 6.407], [6.066, 1.326, 4.6], [4.386, 10.072, 5.093], [3.914, 1.463, 3.362], [5.601, 7.527, 9.99], [8.454, 10.356, 0.569], [3.963, 9.016, 8.658], [3.142, 6.506, 8.157], [1.102, 1.801, 9.255], [7.343, 10.041, 5.616], [7.875, 6.461, 10.661], [9.718, 9.328, 5.157], [9.395, 2.775, 3.36], [2.203, 10.317, 4.31], [1.802, 3.17, 0.466], [3.205, 7.704, 3.98], [9.195, 6.705, 4.256], [7.071, 6.041, 8.215], [5.602, 4.981, 10.185], [6.807, 1.867, 10.001], [5.778, 4.189, 6.989], [10.505, 6.811, 0.468], [3.093, 1.626, 5.884], [9.86, 5.996, 8.916], [6.715, 9.303, 8.357], [4.336, 3.291, 0.943], [1.543, 7.495, 2.07], [3.253, 5.785, 0.688], [5.877, 0.486, 1.977], [10.088, 8.93, 2.122], [0.763, 7.975, 8.435], [10.482, 0.724, 1.905], [3.598, 2.574, 9.098], [5.903, 1.208, 7.179]], "Si": [[0.796, 4.174, 3.505], [5.463, 9.005, 9.303], [6.53, 6.231, 9.743], [5.926, 4.573, 3.172], [10.562, 1.673, 3.207], [7.955, 5.824, 4.806], [8.943, 10.732, 4.839], [7.259, 4.586, 7.411], [3.573, 7.936, 7.507], [3.416, 0.606, 4.71], [4.563, 4.825, 0.654], [9.314, 6.918, 10.129], [5.589, 1.577, 3.114], [9.27, 10.381, 1.89], [2.145, 2.929, 9.719], [0.336, 8.178, 1.192], [0.041, 9.14, 9.315], [8.149, 2.733, 9.768], [2.278, 5.18, 7.819], [10.726, 6.746, 7.765], [1.793, 6.927, 3.603], [10.031, 7.786, 5.129], [10.6, 1.333, 8.451], [3.08, 9.068, 4.951], [6.76, 0.754, 5.95], [4.78, 10.42, 1.086]]}}, "structure_relaxed_by_dft": {"cubic_cell_side_angstrom": 10.767, "positions_angstrom": {"Mg": [[9.484, 2.874, 5.544], [4.906, 1.947, 10.362], [4.016, 7.207, 1.79], [5.048, 5.723, 5.917], [8.907, 4.052, 1.987], [1.557, 2.834, 6.136], [4.448, 2.634, 7.181], [7.513, 0.005, 9.729], [6.629, 8.393, 6.495], [1.271, 5.058, 0.592], [2.792, 2.094, 1.726]], "O": [[6.793, 6.729, 5.381], [10.674, 2.144, 7.034], [9.664, 7.266, 6.623], [0.01, 4.761, 2.212], [8.324, 1.284, 5.758], [0.743, 7.487, 4.629], [6.161, 3.015, 2.663], [4.848, 7.543, 6.65], [8.036, 3.596, 8.333], [0.819, 9.12, 10.727], [10.685, 10.437, 8.41], [4.339, 9.008, 1.725], [8.403, 10.603, 3.266], [9.146, 1.495, 9.204], [0.928, 5.691, 7.046], [9.325, 8.422, 9.58], [2.041, 5.307, 3.575], [7.487, 5.008, 3.388], [5.392, 5.529, 1.884], [5.599, 10.132, 10.427], [8.676, 3.6, 0.167], [0.332, 3.945, 5.008], [8.234, 4.668, 5.978], [10.398, 0.835, 4.578], [1.739, 4.467, 9.182], [1.235, 2.547, 3.104], [4.895, 4.74, 4.317], [3.667, 0.697, 0.653], [2.963, 4.12, 6.826], [2.527, 8.569, 6.402], [6.051, 1.352, 4.609], [4.388, 10.047, 5.092], [3.909, 1.467, 3.353], [5.579, 7.503, 9.967], [8.429, 10.32, 0.554], [3.941, 9.007, 8.646], [3.112, 6.499, 8.171], [1.104, 1.767, 9.227], [7.315, 10.005, 5.6], [7.848, 6.417, 10.644], [9.693, 9.3, 5.155], [9.36, 2.774, 3.354], [2.203, 10.281, 4.286], [1.779, 3.153, 0.474], [3.217, 7.664, 3.995], [9.159, 6.69, 4.213], [7.056, 6.038, 8.18], [5.577, 4.953, 10.133], [6.789, 1.875, 9.983], [5.762, 4.181, 6.952], [10.492, 6.779, 0.472], [3.088, 1.633, 5.871], [9.828, 5.948, 8.89], [6.7, 9.275, 8.328], [4.31, 3.274, 0.947], [1.566, 7.488, 2.074], [3.216, 5.764, 0.648], [5.87, 0.458, 1.997], [10.057, 8.893, 2.124], [0.755, 7.936, 8.392], [10.453, 0.719, 1.895], [3.591, 2.568, 9.07], [5.878, 1.203, 7.188]], "Si": [[0.799, 4.169, 3.491], [5.446, 8.982, 9.279], [6.509, 6.209, 9.71], [5.894, 4.55, 3.139], [10.53, 1.671, 3.195], [7.92, 5.811, 4.768], [8.913, 10.699, 4.83], [7.242, 4.584, 7.374], [3.547, 7.921, 7.503], [3.41, 0.611, 4.699], [4.526, 4.805, 0.629], [9.288, 6.873, 10.105], [5.587, 1.571, 3.113], [9.238, 10.341, 1.881], [2.132, 2.906, 9.691], [0.352, 8.154, 1.191], [0.04, 9.104, 9.276], [8.133, 2.731, 9.729], [2.269, 5.171, 7.799], [10.676, 6.706, 7.729], [1.801, 6.903, 3.601], [9.993, 7.757, 5.107], [10.57, 1.32, 8.408], [3.082, 9.037, 4.946], [6.739, 0.754, 5.955], [4.764, 10.376, 1.099]]}}, "run_times": ["melt and quench on the learned potential PET-MAD-S 1.6 (with VASP's single points, to correct its pressure), 4 runs (100 to 102 atoms): 2,684 to 3,212 s each on 4 vCPUs (Intel Xeon).", "r²SCAN+rVV10 relaxation in VASP, 6 runs (100 to 102 atoms): 186 to 410 s each on 16 vCPUs (AMD EPYC, Intel Xeon).", "r²SCAN response to a field in VASP, 4 runs (100 to 102 atoms): 688 to 1,560 s each on 16 vCPUs (AMD EPYC, Intel Xeon).", "r²SCAN response to a field in VASP (again, by damped steps, as the Born charges had missed their sum rule), 2 runs (102 atoms): 2,142 to 2,446 s each on 16 vCPUs (AMD EPYC).", "r²SCAN+rVV10 force constants in VASP, 4 runs (100 to 102 atoms): 384 to 696 s each on 16 vCPUs (AMD EPYC, Intel Xeon).", "r²SCAN+rVV10 elastic constants in VASP, 6 runs (100 to 102 atoms): 637 to 1,221 s each on 16 vCPUs (AMD EPYC).", "HSE06 levels in VASP, 4 runs (100 to 102 atoms): 139 to 198 s each on 16 vCPUs (AMD EPYC, Intel Xeon).", "r²SCAN optical spectrum in VASP, 4 runs (100 to 102 atoms): 333 to 566 s each on 16 vCPUs (AMD EPYC, Intel Xeon).", "melt and quench on the learned potential PET-MAD-S 1.6, 2 runs (102 atoms): 3,602 to 6,885 s each on 4 vCPUs (AMD EPYC, Intel Xeon)."]}